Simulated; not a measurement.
{"property": "binding of a point defect to a dislocation", "host": "BP", "host_structure": "zinc-blende", "dislocation": "30° Shockley partial", "burgers_vector": "1/6⟨112⟩, 1.85 Å long", "line": "⟨110⟩", "glide_plane": "{111}", "core": "B core", "form": "glide set, with its core atoms paired along the line", "defect": "As in place of P", "series": ["Substitutes for P, and its vacancy, at the 30° Shockley partial (B core) in BP, by defect", "As in place of P at the dislocations of BP, by dislocation"], "definition": "The defect's energy in the perfect crystal less that at its best place found at the core, each over the same cell without it, so that a positive value means attraction. The defect is defined by the atoms added and removed, and may take any shape. The main value has the Fermi level at the middle of each method's own gap, and on each side the charge that HSE06 makes stable there, among those found. The cores' own bands keep their filling.", "cell": "A periodic cell of 576 atoms, 12.8 Å long along the line, has two straight dislocations of opposite sign, joined by a ribbon of intrinsic stacking fault. Each lies 15 Å from the nearest other, and the cell was strained to cancel its mean stress, except along the line. The two cores are chemically unlike, and can carry opposite charges, which shifts each one's electrostatic potential. One dislocation takes the defect.", "method": "Plane-wave PAW DFT in our DFT code, at 0 K, with no vibrations or spin–orbit coupling. Every run has a cutoff of 330 eV (the middle of its fade, and below the program's default for many elements) and Gaussian smearing of 0.01 eV. r²SCAN relaxed the structures, at its own lattice. The values in HSE06 and a dielectric-dependent r²SCAN hybrid (11.4% exact exchange, which is 1/ε∞ in r²SCAN) are single points on those. Each supercell's energy follows our DFT code's search for lower electronic states, magnetic ones included. The reference is a perfect supercell of 576 atoms with the same length along the line. Forces are under 0.02 eV/Å, at the k-point (¼, ¼, ¼). Charged cells have Kumagai and Oba's correction, with r²SCAN's static permittivity (a mean of 8.8), and the two cells are aligned by the potential at the atoms farthest from the cores. A charge counts only where our own test finds its carriers bound to the defect, and not spread through the cell or along a core. A carrier that only a hybrid's own relaxation would trap is missed.", "search": "At the core the learned potential PET-MAD made 68 relaxations, from unlike sites and from random leaps. At each charge of the main search another learned potential relaxed 48 starts. DFT relaxed 15 structures: the lowest of those and some sites picked for their strain or bonding, and at other charges its own lowest and some with a bond opened. The perfect crystal was searched likewise, with 3 in DFT.", "known_errors": "This kind of calculation missed its small check against measurements. In Si, r²SCAN binds neutral O 44% and neutral B 90% more strongly than measured, and neutral Au 53% more weakly, though measurements average over sites. A weaker check of sites, mostly against images of nitride alloys, passed with 9 of 10: in eight cases in GaN, AlN and diamond (four from one experiment) r²SCAN puts the solute on the observed side of the core, as its size alone would, and in GaN it picks the dislocation that gathers more Al, but not the one that gathers more Mg. Binding energies in other hosts, and the charge levels, are unchecked. In 15 repeats, a cell with 1.8 times the atoms changed r²SCAN's binding by 0.025 eV (3%) on average, and by up to 0.08 eV (20%) for a charged dopant in GaAs. In 5, a longer line changed it by 0.016 eV (1%) on average. In 29 random cases, two searches from different seeds, one twice as wide and neither with exchanges of atoms, gave main values within 0.05 eV in 25. For a vacancy and an interstitial in SiC they differed by 0.6 and 0.7 eV (19 and 66%). In 6 cases the energy at some charge differed by over 0.1 eV, so the other charges and the levels are less sure. On 67 bindings in 14 semiconductors, r²SCAN in VASP differed by 0.024 eV (2%) on average, and at most by 0.18 eV (43%), for Cu in InP. That leaves out five in which VASP ended in another spin state, and those in which it gave no value. In 58 tests of r²SCAN, PBEsol and RPBE on small cells, these settings gave forces within 0.5% of those at 600 eV with the default cores.", "charge": {"at_the_core": 0, "in_the_perfect_crystal": 0}, "binding_energy_eV": {"r²SCAN": 0.23, "HSE06": 0.24, "dielectric-dependent r²SCAN hybrid": 0.24}, "agreement": "All find attraction. They span 0.01 eV, or 4% of their mean size.", "by_charge": {"+2": {"r²SCAN at the core": "leaves holes in a band", "r²SCAN in the perfect crystal": "leaves holes in a band"}, "0": {"r²SCAN at the core": "4 B at 2.01–2.14 Å, 0.0 μB", "r²SCAN in the perfect crystal": "4 B at 2.04 Å, 0.0 μB", "binding_eV": {"r²SCAN": 0.23, "HSE06": 0.24}}, "−2": {"r²SCAN at the core": "changes the other dislocation's bonds, probably by passing carriers to it", "r²SCAN in the perfect crystal": "leaves electrons in a band"}}, "charge_levels": {"about": "Transitions between the charges that count, in eV above the perfect crystal's valence edge, so with no shallow, hydrogen-like ones. HSE06 has only the charges that r²SCAN makes stable, or nearly so, in or near its gap, at the core or in the crystal. The core's are given only within the window in which the clean core stays neutral, as judged by the clean array's bands and by opening a bond to trap two carriers.", "r²SCAN": {"crystal's_gap": 1.42, "in_the_perfect_crystal": "none found", "window": [0.15, 1.15], "at_the_core": "none found", "binding_eV_with_the_Fermi_level_at_the_window's_ends": [0.23, 0.23]}, "HSE06": {"crystal's_gap": 1.96, "in_the_perfect_crystal": "none found", "window": [0.16, 1.69], "at_the_core": "none found", "binding_eV_with_the_Fermi_level_at_the_window's_ends": [0.24, 0.24]}}, "by_place": {"about": "r²SCAN's binding at each unlike place that it relaxed, with the charge 0 there and in the perfect crystal.", "columns": ["x from the core's middle (Å)", "y", "the clean site's volume (% over the crystal's)", "nearest atoms", "binding (eV)"], "rows": [[-0.4, -2.8, 7.2, "4 B at 2.01–2.14 Å", 0.23], [1.7, -0.2, 11.2, "4 B at 2.07–2.09 Å", 0.22], [-0.4, -2.8, 5.3, "4 B at 2.00–2.14 Å", 0.22], [6.6, 7.7, 0.0, "4 B at 2.03–2.04 Å", 0.0, "between the dislocations"], [-1.6, -0.2, -0.5, "4 B at 1.98–2.06 Å", -0.08], [-0.8, 5.1, -3.7, "4 B at 1.98–2.03 Å", -0.18]]}, "structures_in_r²SCAN": {"about": "Of the main states. Atoms are given in Å from the guest, with z along the line, and at the core y normal to {111}. The crystal's nearest neighbours are 1.96 Å apart. A Löwdin charge depends on its basis, and suits only a comparison of the two places.", "clean_core": {"period_ang": 6.42, "in_6.42_ang_of_line": {"rings_of_3_4_5_or_7_atoms": {"5": 3}, "atoms_without_their_four_usual_neighbours": {"B bonded to 1 B and 3 P": 2}}, "shortest_and_longest_bonds_ang": {"B–P": [1.9, 2.07], "B–B": [1.89, 1.89]}, "least_and_greatest_bond_angle_deg": [88, 128]}, "at_the_core": {"ang_from_the_core's_middle": 2.8, "side": "away from the extra half-plane (stretched)", "clean_site's_Voronoi_volume_percent_over_the_crystal's": 7.2, "clean_site's_neighbours": {"B": 4}, "electron's_potential_energy_at_the_clean_site_over_the_far_atoms'_eV": 0.1, "nearest_atoms": "4 B at 2.01–2.14 Å", "ang_off_its_site": 0.02, "host_atoms_that_moved_over_0.3_bonds": 0, "Lowdin_charge_e": 0.6, "moment_added_to_the_cell_muB": 0.0, "atoms": ["As 0.00 0.00 0.00", "B -1.05 0.64 1.58", "B -0.01 -2.08 0.06", "B 1.99 0.62 0.35", "B -1.03 0.65 -1.76", "P 2.87 -0.08 -1.27", "P -1.23 2.59 1.29", "P 0.00 -0.02 -3.22", "P 0.00 -0.02 3.23", "P 0.94 -2.71 -1.50", "P -2.88 -0.07 1.48", "P -1.89 -2.71 -0.03", "P 0.94 -2.71 1.71", "P -2.87 -0.07 -1.75", "P 2.08 2.58 0.71", "P 2.87 -0.10 1.94", "P -1.13 2.60 -2.06", "B 1.94 0.59 -2.88"]}, "in_the_perfect_crystal": {"nearest_atoms": "4 B at 2.04 Å", "ang_off_its_site": 0.0, "host_atoms_that_moved_over_0.3_bonds": 0, "Lowdin_charge_e": 0.65, "moment_added_to_the_cell_muB": 0.0, "relaxation_volume_from_the_cell's_pressure_ang3": 3.8, "atoms": ["As 0.00 0.00 0.00", "B -0.96 0.68 -1.66", "B -0.96 0.68 1.66", "B 1.92 0.68 0.00", "B 0.00 -2.04 0.00", "P 0.00 0.00 -3.22", "P 0.00 0.00 3.22", "P 2.79 0.00 -1.61", "P -2.79 0.00 -1.61", "P -0.93 2.63 -1.61", "P 1.86 2.63 0.00", "P 2.79 0.00 1.61", "P 0.93 -2.64 -1.61", "P -0.93 2.63 1.61", "P 0.93 -2.64 1.61", "P -1.86 -2.64 0.00", "P -2.79 0.00 1.62"]}}, "run_times": ["r²SCAN relaxation of the host alone in the dipole's cell, with a search for lower electronic states, in our DFT code (576 atoms): 23 s on one H100.", "a search of a defect's sites and shapes, with the learned potential PET-MAD, 2 runs (576 atoms): 248 to 385 s each on 16 vCPUs (AMD EPYC 9755).", "r²SCAN relaxation of the defect in the dipole's cell, with a search for lower electronic states, in our DFT code, 15 runs (576 atoms): 20 to 40 s each on one H100.", "relaxations with a learned potential, and not DFT, 6 runs (576 atoms): 2 to 8 s each on one shared H100.", "HSE06 single point of the defect in the dipole's cell, with a search for lower electronic states, in our DFT code (576 atoms): 36 s on one H100.", "HSE06 single point of the host alone in the dipole's cell, with a search for lower electronic states, in our DFT code (576 atoms): 33 s on one H100.", "r²SCAN relaxation of carriers that the clean core traps, in the dipole's cell, with a search for lower electronic states, in our DFT code, 2 runs (576 atoms): 23 to 29 s each on one H100.", "dielectric-dependent r²SCAN hybrid single point of the defect in the dipole's cell, with a search for lower electronic states, in our DFT code (576 atoms): 53 s on one H100.", "dielectric-dependent r²SCAN hybrid single point of the host alone in the dipole's cell, with a search for lower electronic states, in our DFT code (576 atoms): 44 s on one H100.", "r²SCAN relaxation of the host alone in the perfect supercell, with a search for lower electronic states, in our DFT code (576 atoms): 20 s on one H100.", "r²SCAN relaxation of the defect in the perfect supercell, with a search for lower electronic states, in our DFT code, 3 runs (576 atoms): 19 to 34 s each on one H100.", "HSE06 single point of the defect in the perfect supercell, with a search for lower electronic states, in our DFT code (576 atoms): 36 s on one H100.", "HSE06 single point of the host alone in the perfect supercell, with a search for lower electronic states, in our DFT code (576 atoms): 32 s on one H100.", "dielectric-dependent r²SCAN hybrid single point of the defect in the perfect supercell, with a search for lower electronic states, in our DFT code (576 atoms): 44 s on one H100.", "dielectric-dependent r²SCAN hybrid single point of the host alone in the perfect supercell, with a search for lower electronic states, in our DFT code (576 atoms): 41 s on one H100."]}